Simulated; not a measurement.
{"formula": "AgTaS3", "space_group": "Cmcm", "property": "Seebeck coefficient against doping and temperature", "of": {"carriers": "electrons"}, "method": {"name": "Boltzmann equation at a constant relaxation time, on r²SCAN's bands with spin–orbit coupling", "program": "The DFT code and BoltzTraP2 26.3.1", "known_error": "In our tests on six undoped semimetals at 300 K, it had the wrong sign in four, and missed the measured coefficients by 9 to 177 μV/K. In later tests with the DFT code on ScAs and WSi₂, whose bands overlap by over 1 eV, it had the right signs, and missed their small coefficients by up to 7 μV/K. In our tests on 18 doped crystals with gaps under 1 eV in r²SCAN, it missed 76 measured coefficients by 24 μV/K in the median, and nine in ten by under 100."}, "notes": ["BoltzTraP2 interpolated the bands from 177 k-points that symmetry leaves distinct, and misses further points near the edges by about 1 meV.", "The undoped values hang on the gap, and the coefficient above all on the assumption that electrons and holes have the same relaxation time.", "Each mass is that of one parabolic band with as many electrons and the same conductivity or Seebeck coefficient. Those are of the electrons alone, and count the undoped crystal's own among them.", "The values without an axis are for grains of all orientations side by side.", "While one sign of carrier conducts, the coefficient depends on how the relaxation time changes with energy, and not on its length. The second set of values has scattering in proportion to the density of states, which in doped crystals missed measurements by more, nearly always falling short, and sometimes had the wrong sign.", "Doping only moves the Fermi level in the static crystal's bands, which is crude at 10²¹ per cm³. Phonon drag and polarons are left out, and whether the crystal can be so doped or so heated isn't calculated.", "The remaining notes are on the crystal's structure and ground state.", "A real form can lie above another if it is made at high pressure or temperature. DFT can also misrank two forms, as r²SCAN puts rutile above anatase, and hcp Co above bcc.", "r²SCAN puts Cu's and Ag's filled d levels too high, so such a compound's gap is typically 0.6 to 1.1 eV too narrow, and can close."], "caution": "Some of these results are doubtful; see the notes after them.", "structure": {"cell": {"a": 3.387, "b": 14.139, "c": 7.781}, "sites": [["Ag", "4a", 0, 0, 0], ["Ta", "4c", 0, 0.2627, 0.25], ["S", "4c", 0, 0.8962, 0.25], ["S", "8f", 0, 0.3266, 0.5707]], "relaxed_in": "r²SCAN", "starting_structure": "a measured one from the Crystallography Open Database"}, "values": {"net_doping_per_cm3": [1e+18, 1e+19, 1e+20, 1e+21], "seebeck_coefficient_microvolt_per_K": {"300 K": [16, -86, -72, -28], "600 K": [25, -10, -118, -54], "900 K": [25, 9, -105, -78]}, "seebeck_coefficient_with_scattering_by_density_of_states_microvolt_per_K": {"300 K": [-7, -66, -36, -5], "600 K": [11, -8, -58, -5], "900 K": [21, 13, -40, -8]}, "seebeck_coefficient_by_axis_microvolt_per_K": {"a": {"300 K": [-71, -132, -73, -36], "600 K": [-53, -83, -133, -70], "900 K": [-57, -73, -153, -101]}, "b": {"300 K": [-67, -138, -76, -27], "600 K": [-43, -75, -128, -52], "900 K": [-32, -48, -133, -74]}, "c": {"300 K": [73, -39, -69, -22], "600 K": [77, 46, -101, -41], "900 K": [78, 65, -61, -60]}}, "conductivity_over_relaxation_time_1e18_per_ohm_m_s": {"300 K": [0.75, 0.87, 4.8, 33], "600 K": [2.3, 2.3, 4.8, 32], "900 K": [4.4, 4.4, 5.6, 30]}, "conductivity_over_relaxation_time_by_axis_1e18_per_ohm_m_s": {"a": {"300 K": [0.45, 0.63, 3.8, 34], "600 K": [1.4, 1.5, 3.8, 33], "900 K": [2.7, 2.8, 4.4, 32]}, "b": {"300 K": [0.46, 0.64, 4.2, 29], "600 K": [1.5, 1.6, 4.2, 28], "900 K": [3.0, 3.1, 4.7, 26]}, "c": {"300 K": [1.3, 1.3, 6.4, 36], "600 K": [4.0, 3.9, 6.3, 34], "900 K": [7.4, 7.2, 7.7, 32]}}, "undoped_seebeck_coefficient_microvolt_per_K": {"300 K": 30, "600 K": 28, "900 K": 27}, "undoped_seebeck_coefficient_with_scattering_by_density_of_states_microvolt_per_K": {"300 K": 2, "600 K": 14, "900 K": 21}, "undoped_seebeck_coefficient_by_axis_microvolt_per_K": {"a": {"300 K": -59, "600 K": -49, "900 K": -55}, "b": {"300 K": -53, "600 K": -39, "900 K": -30}, "c": {"300 K": 86, "600 K": 80, "900 K": 80}}, "undoped_conductivity_over_relaxation_time_1e18_per_ohm_m_s": {"300 K": 0.75, "600 K": 2.3, "900 K": 4.4}, "undoped_conductivity_over_relaxation_time_by_axis_1e18_per_ohm_m_s": {"a": {"300 K": 0.44, "600 K": 1.4, "900 K": 2.7}, "b": {"300 K": 0.45, "600 K": 1.5, "900 K": 3.0}, "c": {"300 K": 1.4, "600 K": 4.1, "900 K": 7.4}}, "undoped_carriers_of_each_sign_per_cm3": {"300 K": 6.3e+18, "600 K": 2.2e+19, "900 K": 4.5e+19}, "fermi_level_above_the_conduction_band_bottom_eV": {"300 K": [0.0, 0.02, 0.14, 0.46], "600 K": [0.0, 0.01, 0.12, 0.45], "900 K": [0.0, 0.01, 0.1, 0.43]}, "conductivity_mass_in_electron_masses": {"300 K": [0.52, 0.52, 0.59, 0.86], "600 K": [0.58, 0.58, 0.63, 0.89], "900 K": [0.65, 0.65, 0.68, 0.94]}, "seebeck_mass_in_electron_masses": {"300 K": [0.51, 0.51, 0.54, 0.94], "600 K": [0.54, 0.54, 0.58, 0.92], "900 K": [0.61, 0.61, 0.65, 0.91]}, "highest_power_factor_over_relaxation_time_1e10_W_per_m_K2_s": {"300 K": 3.1, "600 K": 10, "900 K": 19}, "doping_at_that_power_factor_per_cm3": {"300 K": 7e+20, "600 K": 7e+20, "900 K": 7e+20}, "seebeck_coefficient_at_that_power_factor_microvolt_per_K": {"300 K": -36, "600 K": -67, "900 K": -91}, "with_a_coefficient_of_at_least_100_microvolt_per_K": {"highest_power_factor_over_relaxation_time_1e10_W_per_m_K2_s": {"300 K": 2.6, "600 K": 8.2, "900 K": 19}, "doping_at_that_power_factor_per_cm3": {"300 K": 5e+19, "600 K": 2e+20, "900 K": 5e+20}, "seebeck_coefficient_at_that_power_factor_microvolt_per_K": {"300 K": -101, "600 K": -100, "900 K": -101}}, "gap_of_these_bands_eV": 0.02}, "ground_state": {"method": "r²SCAN", "program": "dft", "energy_above_hull_meV_per_atom": 11, "magnetic_order": "none"}, "notes_on_the_results": {"notes": ["The undoped crystal's own electrons and holes change the coefficient by 10 μV/K or more up to 10¹⁹ per cm³ at 300 K, up to 10²⁰ at 600 K and up to 10²⁰ at 900 K, and the second set's often at heavier doping and lower temperature too. Those values, of which some even have their sign reversed, hang on the gap, and on giving electrons and holes the same relaxation time. r²SCAN usually makes a gap too narrow. HSE06 gives these bands a gap of 0.41 eV.", "The bands have a gap of 0.02 eV, against a gap or overlap of under 0.05 eV without spin–orbit coupling. A narrow gap or an overlap can change much with the method, and these results with it.", "Within 0.3 eV of their bottom, the conduction bands have minima at Γ (one valley).", "If the real crystal has a gap, even HSE06 may leave it too narrow or closed, since the structure was relaxed without one, which can move the bonds that set it.", "The highest power factor is sought among the dopings of 10¹⁷ to 10²¹ per cm³ that give the coefficient the carriers' own sign, and leave the Fermi level within 0.5 eV of the gap. At 300, 600 and 900 K its coefficient is under 100 μV/K in size, so the carriers' own conduction of heat would leave a poor thermoelectric.", "The remaining notes are on the crystal's structure and ground state.", "The crystal lies 11 meV per atom above another structure of this formula, one from our own calculations in space group P-1."]}, "run_times": {"this_property": ["r²SCAN+SOC single point with band energies, 3 runs (10 atoms, 270 k-points): from 23 s (bands at 54 k-points) to 29 s (bands at 75 k-points) on 16 vCPUs (AMD EPYC), summing to 77 s.", "BoltzTraP2, band interpolation and Boltzmann transport (10 atoms, 7 bands, 177 irreducible k-points): 3 s on 4 vCPUs (AMD EPYC).", "BoltzTraP2, band interpolation and search for valleys (10 atoms, 7 bands, 177 irreducible k-points): 3 s on 4 vCPUs (AMD EPYC).", "Together these used 21 vCPU-minutes."]}}